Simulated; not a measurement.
{"formula": "Co2ZnGa2", "space_group": "P4/mbm", "property": "orbital make-up of the electronic states", "method": {"name": "r²SCAN, with Löwdin's projections of the states", "program": "our DFT code", "known_error": "In our tests on 61 crystals, our DFT code and VASP agreed within 0.05 eV on a centre and 1 point on a share nine times in ten, but another choice of orbitals often changes a share by 10 to 60% of itself, and typically moves a centre by 0.1 eV, or by 0.3 for an early metal's d and 0.7 for a metal's p."}, "notes": ["Our DFT code projects the states on free atoms' orbitals, made orthogonal by Löwdin's method, and our own script averages over energy, so counts and shares are approximate.", "A shell's centre is the mean energy of the middle 80% of its filled states, over all its element's atoms, and its marks are the means around their 10% and 90% points. Its count includes its share of the bonds, so a formally empty shell has one too.", "In our tests against measurement (in arXiv:1505.05245 and arXiv:2007.11150), r²SCAN put the d states of Zn and Cd 1.6 to 3.2 eV too high.", "Energies are from the Fermi level, and states are counted down to −12 eV, or −17 for Zn 3d, Ga 4s and Ga 4p. A shell may have gaps between its marks, so its centre is a mean and needn't be a level. Weight in a distant band can pull a mark far out, and the centre too.", "Densities of states are of both spins, and are converged to about 5%, except beside narrow peaks and in dips. Those at the Fermi level are averaged over about 0.1 eV, so beside a steep edge they take in its tail.", "The rest of the states lies in shells that aren't named, such as most elements' outer s, or in no orbital, as between the atoms. Most metals' empty p shells aren't projected on, so their neighbours' counts and shares take in part of that weight.", "The remaining notes are on the crystal's structure and ground state.", "r²SCAN puts the magnetic metals Cr, Fe and Co too low in energy beside many of their compounds, so one that has been made can seem unstable, most of all where that element is among its competing phases.", "r²SCAN can give a metal moments that are too large, or that the real one lacks, and can choose the wrong order."], "values": {"filled_shells": {"Co 3d": {"electrons_per_atom": 8.0, "centre_eV": -1.92, "lower_mark_eV": -3.7, "upper_mark_eV": -0.7}, "Zn 3d": {"electrons_per_atom": 10.0, "centre_eV": -7.52, "lower_mark_eV": -7.9, "upper_mark_eV": -7.0}, "Ga 4s": {"electrons_per_atom": 1.2, "centre_eV": -7.18, "lower_mark_eV": -10.2, "upper_mark_eV": -3.4}, "Ga 4p": {"electrons_per_atom": 2.6, "centre_eV": -4.12, "lower_mark_eV": -8.5, "upper_mark_eV": -1.2}}, "states_at_the_fermi_level_per_eV_per_atom": 0.25, "mean_states_per_eV_per_atom_in_ranges_from_the_fermi_level": {"−1.5 to 0 eV": 0.91, "−0.3 to 0 eV": 0.46, "0 to 0.3 eV": 0.26, "0 to 1.5 eV": 0.37}, "shares_at_the_fermi_level_percent": {"Co 3d": 64, "Ga 4p": 23, "Ga 4s": 3, "the rest": 8}, "states_at_the_fermi_level_per_eV_per_atom_of_its_element": {"Co 3d": 0.4, "Zn 3d": 0.005, "Ga 4s": 0.021, "Ga 4p": 0.14}}, "structure": {"cell": {"a": 6.471, "c": 3.083}, "sites": [["Co", "4g", 0.1484, 0.6484, 0], ["Zn", "2a", 0, 0, 0], ["Ga", "4h", 0.3503, 0.8503, 0.5]], "relaxed_in": "r²SCAN", "starting_structure": "a calculated one from the Alexandria database"}, "ground_state": {"method": "r²SCAN", "program": "our DFT code", "energy_above_hull_meV_per_atom": 93, "magnetic_order": "ferromagnetic"}, "notes_on_the_results": {"notes": ["Within 1.5 eV of the Fermi level the density of states, per eV and atom and averaged over about 0.1 eV, is highest (1.90) at the lower end of that range. Within 1.5 eV of the Fermi level it is lowest (0.23) at +0.05 eV."]}, "run_times": {"this_property": ["Our DFT code, r²SCAN single point with density of states (10 atoms, 432 k-points, 2,100-point k-mesh for the density of states, spin-polarised): 57 s on 16 vCPUs (Intel Xeon)."]}}